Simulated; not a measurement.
{"formula": "La3Co2Ge4", "space_group": "C2/m", "property": "plasma frequency and Fermi velocity", "method": {"name": "r²SCAN", "program": "The DFT code and BoltzTraP2 26.3.1", "known_error": "In our tests on 28 metals, its plasma frequencies missed the measured ones by 13% in the median and were mostly too high, most of all in the magnets Fe and FeSn, at 1.7 and 2.6 times the measured."}, "notes": ["BoltzTraP2 interpolated the bands from 2185 irreducible k-points. The sums over the Fermi surface are at 300 K, without spin–orbit coupling, averaged over magnetic domains. The plasma frequency is Drude's, unscreened. All electrons are taken to have one mean free path λ, which isn't calculated. Correlations that make electrons heavier are left out.", "These are the figures of the magnetic order that is given, and can change much with that order.", "The remaining notes are on the crystal's structure and ground state.", "r²SCAN puts the magnetic metals Cr, Fe and Co too low in energy beside many of their compounds, so one that has been made can seem unstable, most of all where that element is among its competing phases.", "r²SCAN can give a metal moments that are too large, or that the real one lacks, and can choose the wrong order."], "caution": "The crystal's structure or ground state is in some doubt; see the notes after the results.", "structure": {"cell": {"a": 11.51, "b": 4.247, "c": 8.381, "beta": 108.71}, "sites": [["La", "2a", 0, 0, 0], ["La", "4i", 0.3855, 0, 0.3177], ["Co", "4i", 0.302, 0, 0.6392], ["Ge", "4i", 0.1169, 0, 0.3946], ["Ge", "4i", 0.2844, 0, 0.9208]], "relaxed_in": "r²SCAN", "starting_structure": "a calculated one from the Alexandria database"}, "values": {"plasma_frequency_eV": 2.01, "rms_fermi_velocity_1e5_m_per_s": 2.48, "resistivity_times_mean_free_path_1e-16_ohm_m2": 33.0, "lowest_plasma_frequency_eV": 1.61, "highest_plasma_frequency_eV": 2.23, "resistivity_times_mean_free_path_along_best_axis_1e-16_ohm_m2": 27.7, "resistivity_times_mean_free_path_along_worst_axis_1e-16_ohm_m2": 45.7}, "ground_state": {"method": "r²SCAN", "program": "dft", "energy_above_hull_meV_per_atom": 34, "magnetic_order": "antiferromagnetic"}, "notes_on_the_results": {"notes": ["The plasma frequency is 2.23 eV along [10−1], 2.13 along b and 1.61 at 19° from [101], with a root mean square of 2.01. On their own k-mesh, these sums have 0.54 states per eV and atom at the Fermi level.", "The resistivity times λ is 27.7 × 10⁻¹⁶ Ω m² at 2° from [10−1], 30.3 along b and 45.7 at 17° from [101], with a harmonic mean of 33.0.", "The remaining notes are on the crystal's structure and ground state.", "A non-collinear magnetic order, of which none was calculated, is likely to be lower.", "In its magnetic order, a distortion strains the crystal by up to 0.3% and shifts atoms by up to 0.02 Å, which is averaged out in the structure that is given."]}, "run_times": {"this_property": ["r²SCAN single point with band energies, 12 runs (18 atoms, 288 k-points, spin-polarised): from 2.5 min (bands at 122 k-points) to 4.2 min (bands at 437 k-points) on 16 vCPUs (AMD EPYC), summing to 42 min.", "BoltzTraP2, band interpolation and Boltzmann transport, 4 runs (18 atoms, 16 bands): from 5 s (122 irreducible k-points) to 31 s (2,185 irreducible k-points) on 4 vCPUs (AMD EPYC), summing to 51 s.", "Together these used 11 vCPU-hours."]}}